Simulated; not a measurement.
{"material": "Bi(0001) on Nb₂C(01−11) (anti-CdI₂ structure)", "family": "metal films on conducting carbides and nitrides", "design": {"metal": "Bi(0001)", "substrate": "Nb2C(01-11)"}, "interface": "Bi(0001) on Nb₂C(01−11) (anti-CdI₂ structure)", "metal_structure": "α-arsenic", "model": "A clean film on a clean face, at 0 K. It is strained to a common cell with at least six of its atoms to a layer, and never to a smaller one or a multiple of that, even where the two lattices match, so it usually meets the face at many different sites. The work of adhesion is the work to part them, or twice the metal's surface energy if that is less. The contact angle follows from it by the Young–Dupré equation.", "method": "r²SCAN+rVV10 with PAW at 450 eV, in the DFT code. The learned potential PET-MAD searched for the face's reconstruction and the film's placing, and DFT relaxed the lowest that it found, with the ceramic's lower half held and the film's outer layers rigid. There is no dipole correction. Each material's crystal and surface energy, and an insulator's band edges, were calculated once beforehand, and aren't among this design's timed runs.", "check_against_measurements": {"summary": "The work of adhesion was compared with published wetting, mostly read at second hand (Samsonov 1980, Xiao 1996, Nicholas 1998, Frage 2002, and others). Nearly all is of liquid drops, whose works were divided by 0.78, the median ratio of the liquids' measured tensions to the calculated surface energies. Only six pairs on these crystals were scored, too few for a verdict. Changes between Ag, Cu, Co and Ni on TiN were 0.89 J/m² off, against 1.68 for predicting none. The one change of substrate was 2.7 J/m² off, against a single doubtful angle for Co on ZrN, so the least change is supported only for a change of metal. On TiN and TiC, Ag, Cu, Co and Sn came out 0.5 to 1.2 J/m² too high. Pairs that reacted in the laboratory or were disputed were left out, though some are allowed here, such as Co on TiC. The angle was not scored, and the height is unchecked. Those six are all on the rock salt structure. Two that were found later, Cu on Mo₂C and Ag on Ti₂SnC, were missed by 0.1 and 0.2 J/m². The second was calculated to wet fully, so its value is just twice silver's surface energy. The other structures are unchecked, as are films of Sb, Bi and compounds.", "properties": {"work of adhesion": {"bar": "missed, with an error in a change of 1.30 J/m² where at most 0.45 was allowed, on 4 independent changes where 8 were needed", "least_change_taken_as_resolved": "1.5 J/m²"}}}, "warnings": ["There is no spin–orbit coupling, which weakens the bonds of metallic bismuth, and lowers the conduction edge of a compound of lead or bismuth."], "caution": "Some of these results are doubtful; see the notes after them.", "work_of_adhesion_J_per_m2": 0.62, "work_to_part_J_per_m2": 1.59, "work_to_part_before_sides_relax_J_per_m2": 2.78, "work_to_part_by_PET_MAD_J_per_m2": 1.26, "given_back_as_sides_relax_J_per_m2": {"film": 1.01, "ceramic": 0.18}, "contact_angle_degrees": 0, "metal_surface_energy_J_per_m2": 0.31, "ceramic_surface_energy_mean_of_both_faces_J_per_m2": 2.74, "first_layer_above_highest_ceramic_atom_angstrom": 2.2, "first_layer_to_nearest_ceramic_atom": {"Bi–Nb": {"least_angstrom": 2.74, "mean_angstrom": 2.91, "film_atoms": 6, "film_atoms_near_the_least": 6, "near_means_within_angstrom": 0.35}, "Bi–C": {"least_angstrom": 3.54, "mean_angstrom": 3.65, "film_atoms": 6, "film_atoms_near_the_least": 6, "near_means_within_angstrom": 0.35}}, "in_the_top_angstrom_of_a_cell_of_the_bare_face": "1 C and 2 Nb", "area_angstrom2": 106.2, "film_principal_strains": [0.0509, -0.0482], "angle_as_laid_between_film_shortest_in_plane_bond_and_face_shortest_repeat_degrees": 0.0, "k_mesh": [3, 2, 1], "crystals": ["Nb₂C is indexed in P-3m1, with a = 3.127 Å, c = 4.972 Å, as DFT relaxed it. It started from the Materials Project's entry mp-2318, which PET-MAD relaxed first.", "Bi is indexed in R-3m, with a = 4.521 Å, c = 12.034 Å, as DFT relaxed it. It started from the Crystallography Open Database's entry 9009658, which PET-MAD relaxed first."], "structure_relaxed_by_PET_MAD": {"cell_angstrom": [[-9.381, 0.0, 0.0], [-3.127, -11.323, 0.0], [0.0, 0.0, 31.367]], "elements": ["Nb", "Nb", "Nb", "Nb", "Nb", "Nb", "C", "C", "C", "C", "C", "C", "Nb", "Nb", "Nb", "Nb", "Nb", "Nb", "Nb", "Nb", "Nb", "Nb", "Nb", "Nb", "C", "C", "C", "C", "C", "C", "Nb", "Nb", "Nb", "Nb", "Nb", "Nb", "Nb", "Nb", "Nb", "Nb", "Nb", "Nb", "C", "C", "C", "C", "C", "C", "Nb", "Nb", "Nb", "Nb", "Nb", "Nb", "Nb", "Nb", "Nb", "Nb", "Nb", "Nb", "C", "C", "C", "C", "C", "C", "Nb", "Nb", "Nb", "Nb", "Nb", "Nb", "Bi", "Bi", "Bi", "Bi", "Bi", "Bi", "Bi", "Bi", "Bi", "Bi", "Bi", "Bi", "Bi", "Bi", "Bi", "Bi", "Bi", "Bi", "Bi", "Bi", "Bi", "Bi", "Bi", "Bi", "Bi", "Bi", "Bi", "Bi", "Bi", "Bi", "Bi", "Bi", "Bi", "Bi", "Bi", "Bi"], "positions_angstrom": [[-6.254, -4.595, 5.521], [-3.127, -4.595, 5.521], [-7.818, -10.256, 5.521], [-9.381, -4.595, 5.521], [-4.691, -10.256, 5.521], [-10.945, -10.256, 5.521], [-7.818, -3.123, 5.5], [-4.691, -3.123, 5.5], [-9.381, -8.785, 5.5], [-1.564, -3.123, 5.5], [-6.254, -8.785, 5.5], [-3.127, -8.785, 5.5], [-6.254, -1.643, 5.826], [-3.127, -1.643, 5.826], [-7.817, -7.304, 5.826], [-9.38, -1.643, 5.826], [-4.69, -7.304, 5.826], [-10.944, -7.304, 5.826], [-7.817, -3.311, 7.8], [-4.69, -3.311, 7.8], [-9.38, -8.972, 7.8], [-1.563, -3.311, 7.8], [-6.254, -8.972, 7.8], [-3.126, -8.972, 7.8], [-6.254, -1.775, 7.972], [-3.127, -1.775, 7.972], [-7.817, -7.437, 7.972], [-9.381, -1.775, 7.972], [-4.69, -7.437, 7.972], [-10.944, -7.437, 7.972], [-7.817, -0.248, 8.168], [-4.69, -0.248, 8.168], [-9.381, -5.909, 8.168], [-1.564, -0.248, 8.168], [-6.254, -5.909, 8.168], [-3.127, -5.909, 8.168], [-6.243, -2.0, 10.164], [-3.123, -2.002, 10.186], [-7.829, -7.667, 10.171], [-9.378, -2.008, 10.17], [-4.69, -7.662, 10.172], [-10.957, -7.652, 10.174], [-7.813, -0.464, 10.309], [-4.683, -0.482, 10.386], [-9.392, -6.136, 10.367], [-1.562, -0.48, 10.369], [-6.262, -6.134, 10.335], [-3.137, -6.143, 10.4], [-7.836, -4.611, 10.487], [-4.69, -4.615, 10.501], [-9.356, -10.271, 10.482], [-1.582, -4.621, 10.528], [-6.254, -10.279, 10.514], [-3.134, -10.267, 10.471], [-7.808, -0.579, 12.421], [-4.69, -0.649, 12.595], [-9.383, -6.296, 12.534], [-1.54, -0.624, 12.546], [-6.271, -6.289, 12.466], [-3.154, -6.312, 12.632], [-7.822, -4.827, 12.727], [-4.752, -4.832, 12.707], [-9.384, -10.472, 12.69], [-1.566, -4.846, 12.723], [-6.234, -10.51, 12.71], [-3.098, -10.465, 12.7], [-6.298, -3.362, 12.879], [-3.156, -3.431, 12.996], [-7.779, -9.072, 12.968], [-9.399, -3.382, 12.971], [-4.682, -9.056, 12.956], [-10.914, -9.004, 12.852], [-14.245, -13.336, 15.242], [-17.45, -13.831, 15.35], [-18.547, -18.618, 15.157], [-20.442, -12.871, 15.014], [-22.102, -16.155, 15.622], [-15.376, -19.525, 15.344], [-17.748, -21.578, 15.89], [-17.586, -10.803, 15.708], [-19.839, -16.032, 17.656], [-21.679, -19.157, 15.242], [-20.787, -13.244, 18.036], [-15.757, -16.564, 15.775], [-11.169, -9.878, 20.243], [-13.774, -13.652, 20.243], [-16.38, -17.426, 20.243], [-15.859, -9.878, 20.243], [-18.465, -13.652, 20.243], [-21.071, -17.426, 20.243], [-13.601, -11.136, 21.856], [-16.207, -14.91, 21.856], [-18.812, -18.684, 21.856], [-18.291, -11.136, 21.856], [-20.897, -14.91, 21.856], [-14.122, -18.684, 21.856], [-16.554, -19.942, 24.254], [-16.033, -12.394, 24.254], [-18.639, -16.168, 24.254], [-21.244, -19.942, 24.254], [-20.723, -12.394, 24.254], [-13.948, -16.168, 24.254], [-11.169, -9.878, 25.867], [-13.774, -13.652, 25.867], [-16.38, -17.426, 25.867], [-15.859, -9.878, 25.867], [-18.465, -13.652, 25.867], [-21.071, -17.426, 25.867]]}, "structure_relaxed_by_DFT": {"cell_angstrom": [[-9.381, 0.0, 0.0], [-3.127, -11.323, 0.0], [0.0, 0.0, 31.367]], "elements": ["Nb", "Nb", "Nb", "Nb", "Nb", "Nb", "C", "C", "C", "C", "C", "C", "Nb", "Nb", "Nb", "Nb", "Nb", "Nb", "Nb", "Nb", "Nb", "Nb", "Nb", "Nb", "C", "C", "C", "C", "C", "C", "Nb", "Nb", "Nb", "Nb", "Nb", "Nb", "Nb", "Nb", "Nb", "Nb", "Nb", "Nb", "C", "C", "C", "C", "C", "C", "Nb", "Nb", "Nb", "Nb", "Nb", "Nb", "Nb", "Nb", "Nb", "Nb", "Nb", "Nb", "C", "C", "C", "C", "C", "C", "Nb", "Nb", "Nb", "Nb", "Nb", "Nb", "Bi", "Bi", "Bi", "Bi", "Bi", "Bi", "Bi", "Bi", "Bi", "Bi", "Bi", "Bi", "Bi", "Bi", "Bi", "Bi", "Bi", "Bi", "Bi", "Bi", "Bi", "Bi", "Bi", "Bi", "Bi", "Bi", "Bi", "Bi", "Bi", "Bi", "Bi", "Bi", "Bi", "Bi", "Bi", "Bi"], "positions_angstrom": [[-6.254, -4.595, 5.521], [-3.127, -4.595, 5.521], [-7.818, -10.256, 5.521], [-9.381, -4.595, 5.521], [-4.691, -10.256, 5.521], [-10.945, -10.256, 5.521], [-7.818, -3.123, 5.5], [-4.691, -3.123, 5.5], [-9.381, -8.785, 5.5], [-1.564, -3.123, 5.5], [-6.254, -8.785, 5.5], [-3.127, -8.785, 5.5], [-6.254, -1.643, 5.826], [-3.127, -1.643, 5.826], [-7.817, -7.304, 5.826], [-9.38, -1.643, 5.826], [-4.69, -7.304, 5.826], [-10.944, -7.304, 5.826], [-7.817, -3.311, 7.8], [-4.69, -3.311, 7.8], [-9.38, -8.972, 7.8], [-1.563, -3.311, 7.8], [-6.254, -8.972, 7.8], [-3.126, -8.972, 7.8], [-6.254, -1.775, 7.972], [-3.127, -1.775, 7.972], [-7.817, -7.437, 7.972], [-9.381, -1.775, 7.972], [-4.69, -7.437, 7.972], [-10.944, -7.437, 7.972], [-7.817, -0.248, 8.168], [-4.69, -0.248, 8.168], [-9.381, -5.909, 8.168], [-1.564, -0.248, 8.168], [-6.254, -5.909, 8.168], [-3.127, -5.909, 8.168], [-6.243, -1.971, 10.151], [-3.127, -1.982, 10.172], [-7.822, -7.641, 10.17], [-9.38, -1.98, 10.157], [-4.688, -7.637, 10.175], [-10.948, -7.623, 10.17], [-7.812, -0.416, 10.282], [-4.682, -0.448, 10.365], [-9.392, -6.099, 10.363], [-1.565, -0.447, 10.35], [-6.26, -6.09, 10.328], [-3.131, -6.104, 10.378], [-7.842, -4.557, 10.503], [-4.694, -4.553, 10.52], [-9.353, -10.211, 10.485], [-1.577, -4.559, 10.539], [-6.251, -10.225, 10.516], [-3.139, -10.203, 10.482], [-7.812, -0.531, 12.38], [-4.687, -0.591, 12.553], [-9.381, -6.246, 12.535], [-1.545, -0.579, 12.505], [-6.263, -6.244, 12.458], [-3.144, -6.235, 12.577], [-7.81, -4.791, 12.719], [-4.749, -4.788, 12.708], [-9.388, -10.434, 12.67], [-1.567, -4.796, 12.72], [-6.243, -10.476, 12.695], [-3.118, -10.423, 12.676], [-6.316, -3.304, 12.89], [-3.157, -3.358, 12.987], [-7.796, -9.018, 12.954], [-9.381, -3.322, 12.951], [-4.702, -9.008, 12.965], [-10.925, -8.957, 12.856], [-14.223, -13.314, 15.206], [-17.482, -13.742, 15.325], [-18.651, -18.697, 15.153], [-20.416, -12.789, 14.948], [-21.955, -16.184, 15.553], [-15.469, -19.261, 15.221], [-17.473, -21.624, 15.873], [-17.326, -10.732, 15.693], [-19.534, -16.046, 17.393], [-21.781, -19.226, 15.277], [-20.739, -13.313, 17.876], [-15.67, -16.296, 15.839], [-11.149, -9.896, 19.938], [-13.755, -13.67, 19.938], [-16.361, -17.444, 19.938], [-15.84, -9.896, 19.938], [-18.446, -13.67, 19.938], [-21.051, -17.444, 19.938], [-13.582, -11.154, 21.551], [-16.187, -14.928, 21.551], [-18.793, -18.702, 21.551], [-18.272, -11.154, 21.551], [-20.878, -14.928, 21.551], [-14.103, -18.702, 21.551], [-16.535, -19.96, 23.949], [-16.014, -12.412, 23.949], [-18.619, -16.186, 23.949], [-21.225, -19.96, 23.949], [-20.704, -12.412, 23.949], [-13.929, -16.186, 23.949], [-11.149, -9.896, 25.562], [-13.755, -13.67, 25.562], [-16.361, -17.444, 25.562], [-15.84, -9.896, 25.562], [-18.446, -13.67, 25.562], [-21.051, -17.444, 25.562]]}, "work_of_adhesion_is_capped": "The calculated work to part is larger than the metal's own work of cohesion, so the work of adhesion is the latter. The work to part is the interface's, and a margin of under about 0.1 J/m² doesn't settle which would break first.", "notes_on_the_results": {"warnings": ["The first layer's atoms have moved sideways against one another by 1.4 Å in rms, so that layer has turned or rearranged under the rest of the film, and the results are for that structure. In PET-MAD this placing takes 1.26 J/m² to part, against a median of 1.18 for all 16.", "Relaxed from where they part, the two sides would give 1.92 J/m². The work to part is less, since a side lies lower when it's relaxed as it was first made.", "In every placing that PET-MAD tried, some atom left its layer, so this interface is not abrupt."]}, "run_times": ["search of a film's placings with PET-MAD (108 atoms): 136 s on 16 vCPUs (Intel Xeon).", "r²SCAN+rVV10 relaxation of a slab, 6 runs (36 to 108 atoms): 30 to 440 s each on 16 vCPUs (AMD EPYC)."]}